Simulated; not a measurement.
{"formula": "Y4FeGa", "space_group": "P-1", "property": "altermagnetism and spin splitting", "method": {"name": "r²SCAN", "program": "dft", "known_error": "Its classing of a given order agreed with a second analysis for all 137 antiferromagnets in our tests, so it is as sure as the calculated order and structure."}, "notes": ["These values belong to the calculated collinear order, which may well not be the real one, and another order would have others.", "The remaining notes are on the crystal's structure and ground state.", "r²SCAN puts the magnetic metals Cr, Fe and Co too low in energy beside many of their compounds, so one that has been made can seem unstable, most of all where that element is among its competing phases.", "r²SCAN can give a metal moments that are too large, or that the real one lacks, and can choose the wrong order."], "values": {"is_altermagnet": false, "largest_spin_moment_within_a_sphere_μB": 2.44}, "structure": {"cell": {"a": 6.083, "b": 7.472, "c": 7.879, "alpha": 112.68, "beta": 101.65, "gamma": 96.79}, "sites": [["Y", "2i", 0.0254, 0.2698, 0.4358], ["Y", "2i", 0.0962, 0.2239, 0.8594], ["Y", "2i", 0.4077, 0.6138, 0.2798], ["Y", "2i", 0.4382, 0.0754, 0.2088], ["Fe", "2i", 0.2974, 0.9987, 0.4965], ["Ga", "2i", 0.2387, 0.638, 0.8851]], "relaxed_in": "r²SCAN", "starting_structure": "a calculated one from the Alexandria database"}, "ground_state": {"method": "r²SCAN", "program": "dft", "energy_above_hull_meV_per_atom": 110, "magnetic_order": "antiferromagnetic"}, "notes_on_the_results": {"notes": ["In the calculated order, spins are parallel out to 6.08 Å, and opposed in all of the Fe–Fe pairs at 7.47 Å and in all at 7.58 Å. The real crystal's pattern can be another.", "It isn't an altermagnet, since a translation takes one spin's atoms to the other's, which makes the two spins' bands the same at every k-point. None of the orders that were searched is one.", "The remaining notes are on the crystal's structure and ground state.", "The crystal's relaxation began in space group C2/c with 12 atoms in the primitive cell, and didn't keep that symmetry."]}}